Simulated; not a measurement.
{"formula": "YNiBi", "space_group": "P6_3mc", "property": "optical response and colour of a metal", "method": {"name": "r²SCAN", "program": "dft", "known_error": "In our tests on 21 metals, its reflectance near 633 nm missed the measured one by 4 percentage points in the median, but by 19 to 28 in copper, TiN and AuAl₂, and in an earlier test by 38 in VN."}, "notes": ["The spectrum is that of independent particles, without local fields or spin–orbit coupling. The free electrons' damping isn't calculated, but taken as 0.1 eV. The transitions between bands are smeared by 0.1 eV, and their lifetimes, which would smooth peaks and dips, are left out.", "A reflectance is a flat surface's at normal incidence, and the colour is that of its mirror reflection in daylight. They and ε are means over polarisations. The film is free-standing and has that mean ε, and the sunlight is AM1.5G. The sphere is far smaller than the wavelength, and a value for a range is a mean over photon energy."], "caution": "Some of these results are doubtful; see the notes after them.", "structure": {"cell": {"a": 4.492, "c": 7.476}, "sites": [["Y", "2a", 0, 0, 0], ["Ni", "2b", "1/3", "2/3", 0.1462], ["Bi", "2b", "1/3", "2/3", 0.7606]], "relaxed_in": "r²SCAN", "starting_structure": "a calculated one from the Open Quantum Materials Database"}, "values": {"unscreened_plasma_energy_of_free_electrons_eV": null, "polarisation_of_plasmon_and_onset": "none, as they are those of the mean ε", "lowest_plasmon_eV": null, "interband_onset_eV": null, "reflectance_percent": {"450 nm": 44, "550 nm": 49, "633 nm": 53, "650 nm": 53}, "permittivity_at_633_nm": {"ε1": 12, "ε2": 27}, "interband_ε2": {"0.5 eV": 5.5, "0.75 eV": 16, "1 eV": 16, "1.25 eV": 13, "1.5 eV": 12, "2 eV": 26, "3 eV": 14, "5 eV": 9.1}, "colour_CIELAB": {"L*": 76, "a*": 1, "b*": 5, "C*": 6}, "sunlight_absorbed_by_an_opaque_piece_percent": 52, "daylight_through_a_10_nm_film_percent": 22, "width_of_hyperbolic_range_eV": 0.0, "absorption_of_a_small_sphere_in_water_um2_per_um3": {"400 to 700 nm": 12, "700 to 1350 nm": 2.7}, "mean_interband_ε2_from_800_to_2500_nm": 13}, "ground_state": {"method": "r²SCAN", "program": "dft", "energy_above_hull_meV_per_atom": 99, "magnetic_order": "none"}, "notes_on_the_results": {"notes": ["In this method it is a semimetal, whose few free carriers depend on how the Fermi level is smeared. Their plasma energy comes out about 1.1 eV (1.2 across c and 0.8 along c), which is too rough to count as a value, and the plasmon gets none either.", "Up to 8 eV, the mean ε₂ of the transitions between bands has local peaks of 16 at 0.9 eV, 28 at 1.9 eV and 16 at 4.2 eV. It is already over 1 at 0.3 eV, the lowest energy that is looked at, so no onset is given.", "At 633 nm, by axis, ε is 12 + 21i across c and 13 + 39i along c. Depending on the polarisation, it reflects 50% across c and 61% along c, a contrast of 11 points.", "The absorption of a small sphere of it in water has no strong, clear peak between 0.5 and 5 eV, but rises to 52 μm² per μm³ by 5 eV. The sphere's plasmon needs ε₁ near −3.5 and a small ε₂.", "From 4.13 eV to 4.35 eV, ε₁ is negative for one polarisation and positive for another, and that is the widest of several such stretches. But to count as hyperbolic it has to be larger in size than ε₂ in both, and no such range is 0.05 eV wide. Within that stretch it comes nearest at 4.29 eV, where ε is −1.3 + 14i across c and 1.8 + 17i along c.", "The remaining notes are on the crystal's structure and ground state.", "The crystal lies 99 meV per atom above another structure of this formula, one from the Materials Project in space group F-43m."]}, "run_times": {"this_property": ["r²SCAN single point with independent-particle optics (6 atoms, 600 k-points, 102 bands, k·p interpolation between the k-points): 76 s on 4 vCPUs (Intel Xeon)."]}}